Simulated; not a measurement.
{"material": "amorphous SiO₂/largely crystalline HfO₂ with an oxide layer of 75% Ba and 25% Ca", "family": "dipole layers between amorphous silica and largely crystalline hafnia", "design": {"dopant": "Ca", "codopant": "Ba", "share": 75}, "added_cations_1e14_per_cm2": {"Ba": 5.44, "Ca": 1.81}, "method": "Learned potentials made this structure. NEP89 quenched the two films, and PET-MAD relaxed them, and then, with every mass set to 25 u, melted the middle of the stack at 5000 K, held it at 3200 K for 4.5 ps, cooled it to 1400 K in 9 ps and then to 100 K, and relaxed it. r²SCAN at 500 eV (PAW, Γ point, dipole correction) then relaxed it for up to 12 steps, towards 0.12 eV/Å. Atoms tagged 0 stayed where the potentials put them, and those tagged 2 moved as one body. The undoped stacks' and crystalline oxides' values were calculated beforehand in the DFT code, with the same PAW files. A threshold shift is the vacuum step of a blank, which is the same stack with a layer of HfO₂, less this stack's.", "check_against_measurements": "This method missed its check: for six elements, differences between mean shifts were 0.32 V off, where 0.25 was allowed and predicting no change gives 0.44. That supports a large change's direction, and not its size. The other quantities are unchecked. No measured shift was compared for Ba. No measured shift was compared for Ca.", "limits": "There is no silicon channel, gate metal or fixed charge, and the layer was put at the interface by hand. The potentials have no explicit long-range electrostatics. PET-MAD's energies favour large dipoles more than r²SCAN's do, so it probably exaggerates differences between layers. The slab's free faces can set its gap. The melt's height is fixed by an assumed volume for each oxide, which the added thickness mostly repeats.", "note": "This is one small glass. Its step scatters from glass to glass by 0.6 to 1.2 V, depending on the layer, so only the mean of many is a prediction. A state's shares are as the DFT code divides it among the atoms, and another division would give other shares.", "zero_of_the_shifts": "The blank only adds HfO₂ to HfO₂, which should shift nothing, yet its vacuum step lies 0.26 ± 0.05 V from that of the stack with no layer, for an unknown cause. So the zero of these shifts is unsure by about that much, and those from the blank were mostly more negative than the measured ones.", "threshold_shift_of_all_cells_V": {"mean": -1.33, "standard_error": 0.085, "cells": 128, "mean_from_the_stack_with_no_layer": -1.065}, "r2SCAN": {"vacuum_step_hafnia_less_silica_eV": 0.465, "slab_gap_eV": 3.063, "highest_filled_state_shares": {"O": 0.85, "Si": 0.0, "Hf": 0.01, "Ba": 0.12, "Ca": 0.02}, "lowest_empty_state_shares": {"O": 0.67, "Si": 0.18, "Hf": 0.04, "Ba": 0.11, "Ca": 0.0}, "threshold_shift_V": -1.755, "largest_force_left_eV_per_angstrom": 0.108, "dopants": {"Ba": {"effective_coordination_number": 4.84, "oxygen_bond_angstrom": 2.656, "share_of_its_oxygens_on_Si": 0.35, "share_of_its_oxygens_on_Hf": 0.65}, "Ca": {"effective_coordination_number": 5.0, "oxygen_bond_angstrom": 2.348, "share_of_its_oxygens_on_Si": 0.09, "share_of_its_oxygens_on_Hf": 0.82}}, "Si_O_Si_bridges": 46, "oxygens_on_one_Si": 4, "O_O_bonds": 0}, "structure_from_the_learned_potentials": {"cell_angstrom": [10.5, 10.5, 30.0], "elements": "O Si O Si O O O Si Si Si Si O O O O O O O Si O O O O O O O O Si Si O O O Si Si Si Si O O O O O Si O Si Si O O Si O O O Si Si Si O O Si O O O O O O O O O O Si Si O O Si O O O Hf Hf O O O O Hf Hf O O Hf O O O Hf Hf O Hf O O O O O O Hf Hf Hf O Hf Hf O O O O O O O O O Hf Hf Hf O O O O Hf Hf O O O Hf O O Hf O Hf Hf O Hf O O O O Hf O O O O O Ba O O Ba O Ca O O Ba O Ba Ba O Ca Ba", "tags": "0001110010001000011100110010001011000011000011100001111111001111101111101221112211222212211111211122221112111111111222212222221111212121221222221111111111111111", "positions_angstrom": [[5.39, 8.342, 6.109], [2.246, 3.444, 6.192], [2.34, 6.485, 8.177], [2.015, 8.884, 11.914], [9.241, 5.078, 11.079], [5.767, 9.772, 13.039], [1.194, 2.421, 5.475], [0.856, 8.887, 6.691], [7.87, 4.592, 10.329], [4.861, 2.137, 6.807], [2.404, 6.354, 6.548], [0.125, 1.775, 7.8], [9.472, 9.518, 10.76], [1.341, 10.381, 6.253], [5.27, 7.155, 8.424], [6.27, 3.005, 6.819], [5.158, 4.375, 8.667], [3.391, 3.886, 10.427], [1.32, 1.424, 11.587], [5.823, 7.222, 12.882], [3.773, 2.955, 5.9], [7.704, 4.504, 8.703], [8.55, 9.834, 13.273], [3.461, 4.554, 13.221], [3.962, 6.274, 6.179], [1.108, 8.76, 8.288], [2.245, 8.085, 10.52], [6.443, 4.4, 7.672], [5.823, 9.786, 6.722], [7.312, 9.922, 6.133], [7.273, 0.406, 10.325], [1.628, 7.661, 5.952], [7.241, 6.448, 12.51], [6.851, 1.775, 11.027], [0.986, 2.712, 8.78], [5.941, 8.342, 9.28], [6.418, 5.698, 6.68], [5.719, 9.681, 8.351], [2.068, 10.474, 11.748], [8.492, 7.517, 12.269], [4.353, 1.982, 8.358], [0.433, 1.247, 6.296], [5.031, 0.62, 6.249], [8.786, 10.09, 6.686], [9.408, 8.857, 12.24], [5.175, 8.543, 10.701], [3.412, 8.508, 12.725], [1.553, 7.498, 9.19], [9.752, 8.802, 6.423], [9.444, 0.815, 5.834], [1.853, 4.984, 5.857], [2.722, 3.995, 11.929], [0.234, 5.118, 10.471], [5.006, 8.508, 12.316], [10.422, 1.582, 12.274], [2.406, 2.432, 12.34], [7.108, 0.093, 13.555], [5.388, 2.335, 10.653], [0.121, 3.906, 9.427], [8.699, 10.322, 8.301], [7.53, 8.321, 9.57], [6.86, 5.606, 11.114], [7.621, 5.569, 13.769], [0.358, 6.564, 9.779], [1.5, 1.789, 9.995], [2.088, 3.343, 7.791], [1.309, 4.831, 11.656], [8.27, 9.777, 9.72], [4.506, 3.14, 9.516], [7.827, 3.041, 10.825], [6.947, 1.478, 12.624], [5.295, 6.881, 6.822], [9.179, 1.549, 16.838], [7.814, 0.522, 24.521], [7.486, 9.272, 22.708], [7.407, 4.373, 19.219], [4.754, 10.476, 17.61], [8.454, 9.033, 19.824], [10.255, 0.527, 24.47], [4.958, 9.278, 22.511], [0.507, 8.569, 12.598], [10.28, 3.555, 17.192], [1.124, 4.022, 22.996], [2.563, 4.02, 24.523], [5.005, 7.526, 24.47], [8.96, 5.772, 24.096], [6.161, 5.859, 18.497], [7.814, 4.022, 24.525], [2.237, 2.272, 22.709], [8.646, 10.225, 18.07], [7.178, 2.227, 16.74], [10.17, 4.449, 15.433], [2.974, 3.184, 17.721], [1.047, 0.459, 20.9], [2.564, 0.521, 24.523], [6.785, 0.389, 17.574], [0.366, 5.243, 18.26], [3.729, 3.445, 19.59], [7.486, 2.273, 22.709], [3.709, 5.771, 24.098], [3.71, 9.27, 24.096], [6.374, 4.023, 22.998], [1.098, 2.488, 18.573], [10.342, 5.56, 20.201], [7.155, 7.612, 19.06], [2.236, 9.272, 22.708], [5.482, 8.793, 18.593], [6.124, 7.654, 20.856], [8.191, 3.987, 17.323], [1.023, 4.068, 20.917], [3.41, 4.904, 16.867], [4.161, 1.815, 16.839], [6.314, 3.307, 15.351], [3.385, 9.544, 16.625], [5.184, 2.196, 20.298], [1.123, 0.522, 22.997], [8.96, 2.272, 24.098], [10.255, 4.027, 24.467], [10.209, 2.279, 22.512], [8.027, 8.368, 17.366], [7.815, 7.522, 24.522], [1.124, 7.522, 22.995], [8.96, 9.272, 24.097], [2.564, 7.52, 24.521], [10.208, 9.281, 22.511], [10.208, 5.781, 22.511], [4.705, 9.16, 20.46], [3.405, 7.773, 20.222], [9.204, 3.68, 19.884], [10.369, 9.386, 20.306], [2.236, 5.77, 22.708], [0.116, 2.228, 20.32], [6.374, 7.522, 22.997], [9.306, 0.856, 19.641], [6.373, 0.521, 22.996], [6.21, 3.966, 20.848], [7.487, 5.771, 22.71], [10.255, 7.527, 24.467], [8.457, 6.142, 19.722], [3.709, 2.271, 24.098], [4.959, 2.278, 22.514], [5.004, 4.026, 24.469], [5.005, 0.523, 24.469], [4.958, 5.78, 22.513], [6.326, 2.686, 18.611], [5.69, 5.646, 15.818], [0.563, 7.48, 20.596], [0.146, 9.482, 18.232], [1.248, 0.263, 16.212], [6.055, 0.491, 20.934], [4.433, 5.719, 20.351], [1.569, 2.902, 16.178], [4.046, 0.474, 19.391], [4.476, 2.096, 14.176], [6.945, 0.666, 15.012], [9.394, 6.876, 15.666], [2.231, 7.427, 17.82], [1.219, 7.067, 15.601], [1.898, 5.064, 15.051], [8.966, 3.26, 13.549]]}, "structure_after_r2SCAN": {"cell_angstrom": [10.5, 10.5, 30.0], "elements": "O Si O Si O O O Si Si Si Si O O O O O O O Si O O O O O O O O Si Si O O O Si Si Si Si O O O O O Si O Si Si O O Si O O O Si Si Si O O Si O O O O O O O O O O Si Si O O Si O O O Hf Hf O O O O Hf Hf O O Hf O O O Hf Hf O Hf O O O O O O Hf Hf Hf O Hf Hf O O O O O O O O O Hf Hf Hf O O O O Hf Hf O O O Hf O O Hf O Hf Hf O Hf O O O O Hf O O O O O Ba O O Ba O Ca O O Ba O Ba Ba O Ca Ba", "tags": "0001110010001000011100110010001011000011000011100001111111001111101111101221112211222212211111211122221112111111111222212222221111212121221222221111111111111111", "positions_angstrom": [[5.39, 8.342, 6.109], [2.246, 3.444, 6.192], [2.34, 6.485, 8.177], [2.041, 8.851, 11.908], [9.26, 5.06, 11.075], [5.783, 9.728, 12.931], [1.194, 2.421, 5.475], [0.856, 8.887, 6.691], [7.896, 4.563, 10.327], [4.861, 2.137, 6.807], [2.404, 6.354, 6.548], [0.125, 1.775, 7.8], [9.531, 9.441, 10.691], [1.341, 10.381, 6.253], [5.27, 7.155, 8.424], [6.27, 3.005, 6.819], [5.158, 4.375, 8.667], [3.37, 3.826, 10.373], [1.312, 1.381, 11.527], [5.871, 7.172, 12.851], [3.773, 2.955, 5.9], [7.704, 4.504, 8.703], [8.577, 9.798, 13.171], [3.603, 4.472, 13.097], [3.962, 6.274, 6.179], [1.108, 8.76, 8.288], [2.267, 8.075, 10.5], [6.443, 4.4, 7.672], [5.823, 9.786, 6.722], [7.312, 9.922, 6.133], [7.301, 0.375, 10.334], [1.628, 7.661, 5.952], [7.285, 6.408, 12.468], [6.886, 1.751, 11.035], [0.986, 2.712, 8.78], [5.941, 8.342, 9.28], [6.418, 5.698, 6.68], [5.719, 9.681, 8.351], [2.075, 10.443, 11.748], [8.524, 7.476, 12.196], [4.353, 1.982, 8.358], [0.433, 1.247, 6.296], [5.031, 0.62, 6.249], [8.786, 10.09, 6.686], [9.443, 8.81, 12.182], [5.159, 8.491, 10.679], [3.433, 8.462, 12.706], [1.553, 7.498, 9.19], [9.752, 8.802, 6.423], [9.444, 0.815, 5.834], [1.853, 4.984, 5.857], [2.74, 3.945, 11.886], [0.251, 5.119, 10.473], [5.022, 8.438, 12.296], [10.358, 1.494, 12.082], [2.334, 2.417, 12.317], [7.124, -0.0, 13.48], [5.428, 2.322, 10.637], [0.121, 3.906, 9.427], [8.699, 10.322, 8.301], [7.53, 8.313, 9.543], [6.874, 5.58, 11.076], [7.726, 5.501, 13.682], [0.356, 6.563, 9.766], [1.547, 1.754, 9.94], [2.088, 3.343, 7.791], [1.358, 4.841, 11.62], [8.293, 9.754, 9.718], [4.531, 3.122, 9.516], [7.863, 3.008, 10.8], [6.978, 1.432, 12.622], [5.295, 6.881, 6.822], [9.568, 1.19, 16.603], [8.319, 0.083, 24.296], [7.991, 8.833, 22.482], [7.883, 3.977, 19.049], [5.229, 10.074, 17.396], [8.917, 8.633, 19.612], [10.76, 0.088, 24.245], [5.462, 8.839, 22.286], [0.531, 8.511, 12.575], [10.691, 3.185, 16.985], [1.628, 3.583, 22.771], [3.068, 3.581, 24.297], [5.509, 7.087, 24.244], [9.464, 5.333, 23.871], [6.616, 5.457, 18.356], [8.319, 3.583, 24.3], [2.741, 1.833, 22.483], [9.098, 9.864, 17.883], [7.54, 1.896, 16.585], [10.533, 4.18, 15.263], [3.352, 2.838, 17.589], [1.528, 0.034, 20.666], [3.069, 0.082, 24.297], [7.251, 0.032, 17.435], [0.896, 4.809, 18.065], [4.168, 3.011, 19.424], [7.991, 1.834, 22.484], [4.213, 5.332, 23.872], [4.214, 8.831, 23.871], [6.878, 3.584, 22.772], [1.503, 2.035, 18.318], [10.824, 5.134, 20.004], [7.644, 7.215, 18.868], [2.741, 8.833, 22.483], [5.957, 8.376, 18.358], [6.619, 7.238, 20.635], [8.628, 3.615, 17.145], [1.513, 3.63, 20.685], [3.828, 4.553, 16.724], [4.522, 1.451, 16.732], [6.686, 3.085, 15.232], [3.875, 9.13, 16.412], [5.64, 1.766, 20.105], [1.628, 0.083, 22.772], [9.465, 1.833, 23.873], [10.76, 3.588, 24.241], [10.714, 1.84, 22.287], [8.475, 8.0, 17.146], [8.319, 7.083, 24.296], [1.629, 7.083, 22.769], [9.464, 8.833, 23.872], [3.068, 7.081, 24.295], [10.713, 8.842, 22.285], [10.712, 5.342, 22.286], [5.192, 8.743, 20.242], [3.897, 7.348, 20.01], [9.68, 3.267, 19.684], [10.823, 8.975, 20.108], [2.741, 5.331, 22.482], [0.584, 1.804, 20.121], [6.878, 7.083, 22.771], [9.757, 0.441, 19.469], [6.878, 0.082, 22.77], [6.69, 3.528, 20.646], [7.991, 5.332, 22.485], [10.76, 7.088, 24.242], [8.959, 5.739, 19.479], [4.214, 1.832, 23.873], [5.463, 1.838, 22.288], [5.509, 3.587, 24.244], [5.51, 0.084, 24.243], [5.462, 5.341, 22.287], [6.748, 2.326, 18.42], [6.062, 5.457, 15.841], [1.042, 7.063, 20.336], [0.606, 9.105, 18.018], [1.752, -0.094, 16.089], [6.547, 0.066, 20.698], [4.918, 5.302, 20.146], [2.008, 2.604, 15.951], [4.513, 0.025, 19.188], [4.609, 2.101, 14.213], [6.934, 0.425, 14.975], [9.793, 6.673, 15.38], [2.604, 7.108, 17.712], [1.601, 6.862, 15.438], [2.237, 4.831, 15.0], [9.044, 3.183, 13.526]]}, "run_times": ["melt and quench of 2 cells with the learned potential PET-MAD, 64 runs (160 atoms): 2,040 to 4,809 s each on 4 vCPUs (AMD EPYC, Intel Xeon).", "r²SCAN relaxation, 128 runs (160 atoms): 93 to 1,182 s each on 16 vCPUs (AMD EPYC, Intel Xeon).", "HSE06 single point, 4 runs (160 atoms): 399 to 710 s each on 16 vCPUs (AMD EPYC, Intel Xeon)."]}